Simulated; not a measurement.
{"formula": "Cr3Nb(PO4)6", "space_group": "R3", "property": "effective masses", "method": {"name": "r²SCAN+U without spin–orbit coupling or phonons, as the bare bands' conductivity masses, averaged over each edge's carriers at 300 K", "program": "The DFT code and BoltzTraP2 26.3.1", "known_error": "Our tests don't cover masses that fail their checks, or that are from a gap under 0.1 eV."}, "notes": ["Carrier masses, by BoltzTraP2 on the DFT code's bands in r²SCAN+U without spin–orbit coupling, whose gap is 0.05 eV. They are averaged over the carriers in all of a band edge's valleys at 300 K, with one relaxation time. Below, k is in the reciprocal axes of the conventional cell. The figures in these notes are only a guide, and aren't given as values.", "These masses can depend strongly on the U, and with the same U two codes differed by a quarter in one of our tests. Real carriers in such a crystal may hop as small polarons, which are left out.", "The remaining notes are on the crystal's structure and ground state.", "r²SCAN+U can choose the wrong magnetic order, or give one to a crystal that really has none."], "caution": "Some of these results are doubtful; see the notes after them.", "values": {"electron_mass_mₑ": null, "hole_mass_mₑ": null}, "structure": {"cell": {"a": 8.313, "c": 21.747}, "sites": [["Cr", "3a", 0, 0, 0], ["Cr", "3a", 0, 0, 0.2137], ["Cr", "3a", 0, 0, 0.5041], ["Nb", "3a", 0, 0, 0.721], ["P", "9b", 0.0061, 0.2879, 0.6067], ["P", "9b", 0.011, 0.7287, 0.1105], ["O", "9b", -0.0135, 0.7996, 0.7703], ["O", "9b", 0.018, 0.8232, 0.0494], ["O", "9b", 0.0641, 0.2142, 0.2612], ["O", "9b", 0.0753, 0.2112, 0.5558], ["O", "9b", 0.1479, 0.4716, 0.3338], ["O", "9b", 0.1546, 0.4919, 0.6144], ["O", "9b", 0.1928, 0.7322, 0.8292], ["O", "9b", 0.2028, 0.7545, 0.123]], "relaxed_in": "r²SCAN+U (U = 1 eV on Cr)", "starting_structure": "a calculated one from the Alexandria database"}, "ground_state": {"method": "r²SCAN+U", "program": "dft", "energy_above_hull_meV_per_atom": 55, "magnetic_order": "ferromagnetic"}, "notes_on_the_results": {"notes": ["Electrons, whose edge lies at a point near k = (0.37, 0.35, 0.03): 7.08 mₑ in the ab plane and 5.77 along c, with a harmonic mean of 6.58. Their density-of-states mass, that of one band with both spins which would hold as many carriers as all their valleys do, is 7.63 mₑ. At the edge's own wavevector, the next band of its spin lies 0.12 eV higher. Among the states within 0.1 eV of the edge, that vertical distance falls to about 0.01 eV. The other spin's edge lies about 2.30 eV higher.", "Holes, whose edge lies at a point near k = (0.37, 0.35, 0.03): 3.00 mₑ in the ab plane and 9.10 along c, with a harmonic mean of 3.87. Their density-of-states mass, that of one band with both spins which would hold as many carriers as all their valleys do, is 5.45 mₑ. At the edge's own wavevector, the next band of its spin lies 0.23 eV lower. Among the states within 0.1 eV of the edge, that vertical distance falls to about 0.05 eV. The other spin's edge lies about 0.54 eV lower.", "With a gap under 0.1 eV the masses are unsure, since a slight error in the levels could close it, or change a light mass greatly.", "The remaining notes are on the crystal's structure and ground state.", "The Cr ions lie on a symmetry axis and, by a rough count from the net moment, may have their d level partly filled, and no run started from a Jahn–Teller distortion that alternates from ion to ion. So r²SCAN+U could have missed a gap that needs such a distortion, or an order of the orbitals or charges.", "In our tests on oxides of tetravalent or pentavalent Cr, so narrow a gap in r²SCAN with a U was typically a quarter of HSE06's. So it may be several times too narrow, though the only one that we could set against measurement was too wide."]}, "run_times": {"this_property": ["r²SCAN+U single point with band energies, 6 runs (34 atoms, 6×6×6 k-mesh, spin-polarised): from 57 s (bands at 2 k-points) to 3.9 min (bands at 320 k-points) on 16 vCPUs (AMD EPYC), summing to 15 min.", "BoltzTraP2, band interpolation and Boltzmann transport (34 atoms, 9 bands, 351 irreducible k-points): 5 s on 4 vCPUs (Intel Xeon).", "Together these used 3.9 vCPU-hours."]}}